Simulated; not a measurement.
{"formula": "In(NO3)3", "space_group": "Cc", "property": "lattice thermal conductivity", "of": {"temperature_K": 600}, "method": {"name": "the phonons' Boltzmann equation with three-phonon, four-phonon and isotope scattering, and wave-like tunnelling between branches, on forces from r²SCAN", "program": "The DFT code, phono3py 4.13 and FourPhonon 1.3, with our own scripts for the force constants", "known_error": "In our tests near 300 K, some in PBEsol, crystals that were too anharmonic for this method or had imaginary modes came out at 0.3 to 4 times the measured value."}, "notes": ["The crystal is taken as perfectly ordered, and any mixing of its elements on one kind of site, as in a solid solution, would usually lower the conductivity, and greatly if their masses differ widely.", "An element's sites are numbered in the order in which the structure lists them.", "Wavevectors q are in the reciprocal axes of the conventional cell.", "The remaining notes are on the crystal's structure and ground state.", "The gap in r²SCAN is typically 20 to 30% too narrow, by our tests."], "caution": "Some of these results are doubtful; see the notes after them.", "values": {"conductivity_W_per_m_K": null}, "structure": {"cell": {"a": 13.713, "b": 7.641, "c": 8.842, "beta": 122.23}, "sites": [["In", "4a", 0, 0.2292, 0], ["N", "4a", 0.0294, 0.4918, 0.7616], ["N", "4a", 0.2309, 0.162, 0.1845], ["N", "4a", 0.4321, 0.4388, 0.6996], ["O", "4a", 0.0424, 0.3321, 0.8116], ["O", "4a", 0.0559, 0.3864, 0.3635], ["O", "4a", 0.1615, 0.0593, 0.0649], ["O", "4a", 0.1908, 0.2958, 0.2156], ["O", "4a", 0.3361, 0.1312, 0.2678], ["O", "4a", 0.3648, 0.3312, 0.5858], ["O", "4a", 0.4074, 0.5103, 0.8023], ["O", "4a", 0.4879, 0.0118, 0.5952], ["O", "4a", 0.5246, 0.4723, 0.7075]], "relaxed_in": "r²SCAN", "starting_structure": "a calculated one from the Alexandria database"}, "ground_state": {"method": "r²SCAN", "program": "dft", "energy_above_hull_meV_per_atom": 0, "magnetic_order": "none"}, "notes_on_the_results": {"notes": ["The conductivity isn't settled, since at 600 K the calculated widths of its phonons are on average 57.6% of their frequencies, counting none as over 100%, and we trust this perturbation theory only up to 8%. Without four-phonon scattering, whose calculated rates are unsure once they are so high, the mean width would be 16.4%. The fitted force constants give no imaginary phonon.", "The solution itself came to 1.28 W/(m K), as a mean over directions. That and the figures below may be far off, and count as no values. In our tests, crystals that were too anharmonic mostly came out at 0.4 to 0.9 times their measured conductivities, but CuI at 4 times. The force constants were fitted to the forces in 142 randomly displaced supercells, with Born charges found by perturbation theory with r²SCAN.", "By direction, the solution came to 1.15 W/(m K) along a, 1.45 along b and 1.16 along c, and its principal values are 1.12, 1.28 and 1.45. The lowest lies 28° from a.", "The heat capacity is 2.24 MJ/(m³ K). In displacements as large as classical thermal motion's, the cubic forces are 17% of the harmonic ones. The strongest bonds set that figure, which says little of a loosely held atom. Over all the modes, most of which carry little heat, the phonons' widths are on average 57.6% of their frequencies, and would be 16.4% without four-phonon scattering. Four-phonon collisions make 76% of the scattering of those that carry the heat.", "Half of the heat is carried by phonons below 31 cm⁻¹, and nine tenths below 343, in a spectrum that reaches 1546 and whose widest gap runs from 365 to 710. Half is carried by free paths of over 0.39 nm, in modes that hold 0.61% of the heat capacity. Half is carried by phonons that are faster than 1.8 km/s, and half by those that live longer than 0.18 ps. These medians follow whichever modes still carry the heat, so more scattering can raise them.", "By frequency, in steps of 200 cm⁻¹ from zero, the shares of the heat are 80, 15, 0, 1, 0, 0 and 3%, with 2% above 1400. By branch, counted from the lowest at each wavevector, the first 6 carry 30, 26, 14, 1, 1 and 1%, and the other 72 together 27%.", "These are the 8 modes with the largest shares of the heat on this mesh of 210 wavevectors, each with its number of equivalent wavevectors, its frequency, speed and lifetime, and their joint share: branch 1 at q = (0, 0, 1/5), ×2, 19 cm⁻¹, 2.2 km/s, 1.1 ps, 4.6%; branch 1 at q = (1/3, 0, −1/5), ×2, 15 cm⁻¹, 2.8 km/s, 0.68 ps, 4.6%; branch 2 at q = (1/3, 1/7, 0), ×4, 23 cm⁻¹, 2.7 km/s, 0.34 ps, 3.5%; branch 2 at q = (1/3, 0, −1/5), ×2, 22 cm⁻¹, 2.6 km/s, 0.57 ps, 3.4%; branch 3 at q = (0, 1/7, 0), ×2, 19 cm⁻¹, 2.7 km/s, 0.70 ps, 2.9%; branch 1 at q = (0, 1/7, 1/5), ×4, 16 cm⁻¹, 2.0 km/s, 0.46 ps, 2.5%; branch 2 at q = (0, 1/7, 0), ×2, 17 cm⁻¹, 2.8 km/s, 0.50 ps, 2.2%; branch 3 at q = (1/3, 0, −1/5), ×2, 27 cm⁻¹, 3.1 km/s, 0.26 ps, 2.1%. The modes nearest Γ also stand for the longer waves that the mesh misses, so their shares, and those of the lowest frequencies, depend on the mesh. The four-phonon rates are sampled at random, so the lifetime and share of a mode that is scattered mostly that way can be far off.", "It would be 9% higher without four-phonon scattering, the same with one isotope of each element, and the same by relaxation times, which treat every collision as resisting the flow. Tunnelling between modes gives 98% of it, or 1.3 W/(m K), which is left out of the shares of the heat above. In grains of 100 nm, whose walls scatter every phonon, it is 1.28 W/(m K), or 100% as much. That includes 1.3 W/(m K) of tunnelling, which was calculated again with the walls' scattering added to the modes' widths. Of the heat in those grains, tunnelling aside, half is carried below 31 cm⁻¹ and nine tenths below 343, and the lowest three branches carry 70%. With tunnelling, the conductivity within such a grain is 1.15 W/(m K) along a, 1.45 along b and 1.16 along c. Tunnelling isn't calculated again for the mean values without four-phonon scattering and with one isotope of each element, but is held at 1.3 W/(m K).", "By the fitted force constants, the lowest optical mode at Γ is 41 cm⁻¹, with 80% of its kinetic energy on O (20% on O2 and 19% on O1) and 19% on N (11% on N1); and the lowest mode of the waves that double the cell, at q = (1/2, 1/2, 1/2), is 29 cm⁻¹, with 46% of its kinetic energy on In, 44% on O and 11% on N. Under 40 cm⁻¹ the fit can be off by tens of cm⁻¹, and can hide a weak instability. A mode can be low because its atoms are heavy, so these shares needn't show which atom is held most loosely.", "At 600 K its phonons are strongly damped. Heat then also shifts their frequencies, which is left out, and can change the value by a third or more. The widths and the four-phonon share may be too high, and the conductivity too low, since the crystal has stiff bonds, with phonons up to 1546 cm⁻¹, and where such bonds swing, as in a molecular ion, this method can overstate four-phonon scattering.", "A separate calculation of its harmonic spectrum, by frozen waves, found no imaginary mode at its own wavevectors.", "The remaining notes are on the crystal's structure and ground state.", "The crystal's relaxation moved far from the starting structure."]}, "run_times": {"this_property": ["Drawing of randomly displaced supercells: 4 s on 4 vCPUs (AMD EPYC).", "r²SCAN single point, 136 runs: from 4 s (130 atoms, 1 k-point) to 40 s (130 atoms, 4 k-points) on 16 vCPUs, summing to 31 min.", "r²SCAN single point, 10 runs: from 15 s to 29 s (both of those: 78 atoms, 2 k-points) on 4 vCPUs (Intel Xeon), summing to 4.3 min.", "r²SCAN DFPT permittivity and Born charges with their ground state (26 atoms, 3×3×3 k-mesh, further k-points of its own for the field's response): 27 s on 16 vCPUs (Intel Xeon).", "phono3py and FourPhonon, phonon Boltzmann transport with three-phonon scattering and randomly sampled four-phonon processes, after a fit of force constants to given forces (26 atoms, 210 three-phonon q-points): 16 min on 16 vCPUs (Intel Xeon).", "Together these used 13 vCPU-hours."]}}